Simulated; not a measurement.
{"formula": "Ba2YIn2Bi4", "space_group": "C2/m", "property": "optical response and colour of a metal", "method": {"name": "r²SCAN+rVV10", "program": "dft", "known_error": "In our tests on 21 metals, its reflectance near 633 nm missed the measured one by 4 percentage points in the median, but by 19 to 28 in copper, TiN and AuAl₂, and in an earlier test by 38 in VN."}, "notes": ["The spectrum is that of independent particles, without local fields or spin–orbit coupling. The free electrons' damping isn't calculated, but taken as 0.1 eV. The transitions between bands are smeared by 0.1 eV, and their lifetimes, which would smooth peaks and dips, are left out.", "A reflectance is a flat surface's at normal incidence, and the colour is that of its mirror reflection in daylight. They and ε are means over polarisations. The film is free-standing and has that mean ε, and the sunlight is AM1.5G. The sphere is far smaller than the wavelength, and a value for a range is a mean over photon energy. The dip is the lowest clear local minimum from 390 to 750 nm, and its place is only rough.", "The lowest plasmon is taken as the first energy at which ε₁ rises through zero with an ε₂ under 2, or under 5 if that zero is sharp. The strongest peak of energy loss can lie far higher. Over 8 eV ε₁ often grazes zero, so the plasmon can be many eV wide, and another zero could have counted. Its energy hasn't been tested against measurement."], "structure": {"cell": {"a": 17.402, "b": 4.729, "c": 8.24, "beta": 112.67}, "sites": [["Ba", "4i", 0.1285, 0, 0.6003], ["Y", "2a", 0, 0, 0], ["In", "4i", 0.3343, 0, 0.0243], ["Bi", "4i", 0.1995, 0, 0.2166], ["Bi", "4i", 0.4886, 0, 0.7317]], "relaxed_in": "r²SCAN+rVV10", "starting_structure": "a calculated one from the Alexandria database"}, "values": {"unscreened_plasma_energy_of_free_electrons_eV": 2.76, "least_unscreened_plasma_energy_over_polarisations_eV": 1.74, "polarisation_of_plasmon_and_onset": "in the direction in which the crystal conducts best", "lowest_plasmon_eV": 10.49, "interband_onset_eV": null, "reflectance_percent": {"450 nm": 48, "550 nm": 44, "633 nm": 43, "650 nm": 42}, "permittivity_at_633_nm": {"ε1": 10, "ε2": 14}, "dip_in_reflectance": {"wavelength_nm": 740, "reflectance_percent": 40}, "interband_ε2": {"0.5 eV": 21, "0.75 eV": 12, "1 eV": 13, "1.25 eV": 15, "1.5 eV": 12, "2 eV": 14, "3 eV": 17, "5 eV": 7.2}, "colour_CIELAB": {"L*": 73, "a*": 0, "b*": -4, "C*": 4}, "sunlight_absorbed_by_an_opaque_piece_percent": 55, "daylight_through_a_10_nm_film_percent": 29, "width_of_hyperbolic_range_eV": 0.0, "absorption_of_a_small_sphere_in_water_um2_per_um3": {"400 to 700 nm": 12, "700 to 1350 nm": 5.6}, "mean_interband_ε2_from_800_to_2500_nm": 14}, "ground_state": {"method": "r²SCAN+rVV10", "program": "dft", "energy_above_hull_meV_per_atom": 44, "magnetic_order": "none"}, "notes_on_the_results": {"notes": ["The free electrons' plasma energy is 2.76 eV (3.3 at 8° from a, 3.0 along b and 1.7 nearly perpendicular to the ab plane). The plasmon is given for light polarised in the direction in which the crystal conducts best. That polarisation's ε₁ first rises through zero at 0.92 eV, but with an ε₂ of 19 that is too damped to count as a plasmon. The lowest zero that is sharp, or has little loss, is the plasmon at 10.49 eV.", "Up to 8 eV, the mean ε₂ of the transitions between bands has local peaks of 15 at 1.2 eV and 18 at 2.8 eV. For light polarised in the direction in which the crystal conducts best, the ε₂ of the transitions between bands is already over 1 at 0.3 eV, the lowest energy that is looked at, so no onset is given. A clear window, in which it stays under 1 just above the plasmon, is looked for only where the plasmon lies under 5 eV.", "At 633 nm, depending on the polarisation, the reflectance runs from 41 to 45%, a contrast of 4 points.", "The absorption of a small sphere of it in water has no strong, clear peak between 0.5 and 5 eV, but rises to 75 μm² per μm³ by 5 eV. The sphere's plasmon needs ε₁ near −3.5 and a small ε₂.", "From 3.03 eV to 3.57 eV, ε₁ is negative for one polarisation and positive for another, and that is the widest of several such stretches. But to count as hyperbolic it has to be larger in size than ε₂ in both, and no such range is 0.05 eV wide. Within that stretch it comes nearest at 3.31 eV, where ε is −1.9 + 13i at 25° from c and 2.5 + 16i at 47° from a."]}, "run_times": {"this_property": ["r²SCAN+rVV10 single point with independent-particle optics (9 atoms, 200 k-points, 100-point k-mesh for the optics, 157 bands, k·p interpolation between the k-points): 46 s on 16 vCPUs (AMD EPYC)."]}}